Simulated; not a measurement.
{"material": "amorphous SiO₂/largely crystalline HfO₂ with an oxide layer of 75% La and 25% Mg", "family": "dipole layers between amorphous silica and largely crystalline hafnia", "design": {"dopant": "La", "codopant": "Mg", "share": 25}, "added_cations_1e14_per_cm2": {"La": 5.44, "Mg": 1.81}, "method": "Learned potentials made this structure. NEP89 quenched the two films, and PET-MAD relaxed them, and then, with every mass set to 25 u, melted the middle of the stack at 5000 K, held it at 3200 K for 4.5 ps, cooled it to 1400 K in 9 ps and then to 100 K, and relaxed it. r²SCAN at 500 eV (PAW, Γ point, dipole correction) then relaxed it for up to 12 steps, towards 0.12 eV/Å. Atoms tagged 0 stayed where the potentials put them, and those tagged 2 moved as one body. The undoped stacks' and crystalline oxides' values were calculated beforehand in the DFT code, with the same PAW files. A threshold shift is the vacuum step of a blank, which is the same stack with a layer of HfO₂, less this stack's.", "check_against_measurements": "This method missed its check: for six elements, differences between mean shifts were 0.32 V off, where 0.25 was allowed and predicting no change gives 0.44. That supports a large change's direction, and not its size. The other quantities are unchecked.", "limits": "There is no silicon channel, gate metal or fixed charge, and the layer was put at the interface by hand. The potentials have no explicit long-range electrostatics. PET-MAD's energies favour large dipoles more than r²SCAN's do, so it probably exaggerates differences between layers. The slab's free faces can set its gap. The melt's height is fixed by an assumed volume for each oxide, which the added thickness mostly repeats.", "note": "This is one small glass. Its step scatters from glass to glass by 0.6 to 1.2 V, depending on the layer, so only the mean of many is a prediction. A state's shares are as the DFT code divides it among the atoms, and another division would give other shares.", "zero_of_the_shifts": "The blank only adds HfO₂ to HfO₂, which should shift nothing, yet its vacuum step lies 0.26 ± 0.05 V from that of the stack with no layer, for an unknown cause. So the zero of these shifts is unsure by about that much, and those from the blank were mostly more negative than the measured ones.", "threshold_shift_of_all_cells_V": {"mean": -0.544, "standard_error": 0.069, "cells": 126, "mean_from_the_stack_with_no_layer": -0.279}, "r2SCAN": {"vacuum_step_hafnia_less_silica_eV": 0.199, "slab_gap_eV": 3.757, "highest_filled_state_shares": {"O": 0.95, "Si": 0.0, "Hf": 0.05, "La": 0.0, "Mg": 0.0}, "lowest_empty_state_shares": {"O": 0.29, "Si": 0.1, "Hf": 0.0, "La": 0.58, "Mg": 0.03}, "threshold_shift_V": -1.718, "largest_force_left_eV_per_angstrom": 0.617, "dopants": {"La": {"effective_coordination_number": 5.85, "oxygen_bond_angstrom": 2.473, "share_of_its_oxygens_on_Si": 0.57, "share_of_its_oxygens_on_Hf": 0.54}, "Mg": {"effective_coordination_number": 3.74, "oxygen_bond_angstrom": 1.993, "share_of_its_oxygens_on_Si": 0.88, "share_of_its_oxygens_on_Hf": 0.12}}, "Si_O_Si_bridges": 39, "oxygens_on_one_Si": 18, "O_O_bonds": 0}, "structure_from_the_learned_potentials": {"cell_angstrom": [10.5, 10.5, 29.0], "elements": "O Si O Si O O O Si O O Si Si O O Si Si O Si O Si O O O O O O Si O O Si Si O Si O O O O O O O O O Si O Si Si Si Si O O O O O O O O Si Si O O O O Si Si O O Si O O O O Si O O Hf O Hf O O O O O O O Hf Hf O Hf O O O O O O O O O O O Hf O Hf O O O Hf Hf O Hf O Hf O O O O Hf O O O O O Hf Hf Hf O Hf O Hf O O O O O Hf Hf O Hf Hf Hf O Hf O Hf O O La O O Mg O O Mg O O O La La La O La La O O", "tags": "1001101011100111000101100011100111001000000110010111100010001011001111101211211111111112221221112222222121112221222121212221111122212112222111221111111111111111111", "positions_angstrom": [[4.383, 2.345, 11.9], [8.084, 5.656, 6.503], [2.458, 1.23, 7.699], [2.422, 7.29, 12.105], [4.388, 6.273, 9.822], [4.621, 7.228, 5.408], [2.719, 2.772, 9.717], [8.967, 0.831, 7.088], [5.702, 6.446, 12.202], [5.917, 8.399, 10.368], [2.718, 8.456, 14.701], [7.81, 8.662, 6.705], [7.625, 8.585, 8.338], [8.472, 7.157, 10.504], [5.004, 7.21, 10.995], [6.72, 9.34, 9.384], [8.011, 5.58, 8.132], [2.859, 3.557, 5.67], [8.404, 7.239, 6.176], [8.679, 8.381, 11.642], [5.014, 1.647, 7.146], [9.606, 9.59, 10.914], [8.829, 2.237, 14.669], [6.356, 9.006, 6.073], [0.539, 3.223, 7.868], [4.599, 8.04, 7.872], [4.05, 1.973, 10.383], [9.036, 4.538, 10.334], [9.586, 7.726, 12.81], [5.016, 5.669, 5.822], [3.93, 6.607, 8.298], [7.569, 0.089, 10.031], [1.197, 7.423, 9.172], [4.297, 8.828, 14.268], [9.648, 1.973, 6.139], [4.716, 5.544, 7.4], [9.46, 1.849, 10.563], [10.43, 6.488, 8.856], [6.643, 5.344, 5.738], [5.637, 10.237, 8.661], [2.336, 6.854, 8.056], [2.965, 3.714, 7.282], [6.07, 1.26, 8.293], [2.347, 7.063, 15.544], [9.297, 7.249, 14.316], [10.417, 3.417, 6.349], [4.815, 8.59, 6.342], [1.797, 0.023, 16.958], [9.85, 0.458, 8.382], [2.108, 9.711, 15.569], [7.327, 8.972, 12.362], [3.637, 0.399, 10.422], [1.545, 7.161, 10.749], [3.967, 4.629, 5.075], [7.546, 1.38, 7.646], [0.984, 8.976, 8.947], [7.479, 2.482, 13.826], [3.644, 0.997, 6.557], [3.87, 9.921, 6.127], [9.304, 4.615, 6.118], [1.898, 8.304, 13.275], [1.226, 3.705, 5.367], [8.986, 5.948, 9.476], [9.205, 3.272, 11.401], [8.76, 9.914, 6.3], [3.258, 1.998, 5.311], [9.21, 0.37, 9.969], [6.577, 3.63, 14.6], [5.485, 2.164, 9.54], [10.416, 3.507, 12.413], [2.844, 5.862, 12.659], [2.073, 2.758, 8.234], [3.745, 2.304, 18.218], [3.305, 9.122, 22.103], [8.855, 3.843, 18.682], [8.496, 7.646, 20.301], [1.553, 8.008, 22.388], [3.196, 4.755, 18.48], [4.939, 7.971, 20.129], [1.748, 2.547, 20.0], [5.123, 2.479, 20.348], [9.312, 4.726, 16.903], [5.972, 10.316, 16.897], [1.646, 7.685, 20.36], [3.296, 0.977, 19.817], [5.154, 3.92, 18.924], [4.032, 7.257, 17.763], [10.304, 0.095, 23.491], [8.552, 4.192, 23.917], [5.051, 4.192, 23.925], [10.039, 8.097, 15.498], [8.555, 1.386, 23.866], [1.556, 9.446, 23.915], [5.189, 0.024, 19.606], [1.475, 4.598, 16.493], [0.356, 10.265, 17.701], [10.303, 9.122, 22.102], [8.552, 9.444, 23.917], [5.053, 6.635, 23.868], [3.305, 5.342, 23.493], [10.3, 1.345, 21.907], [3.305, 0.091, 23.494], [1.55, 6.636, 23.86], [8.55, 2.496, 20.276], [1.549, 1.388, 23.864], [10.408, 0.975, 19.667], [10.372, 6.909, 19.713], [1.566, 0.031, 20.102], [6.804, 0.093, 23.494], [3.306, 3.872, 22.102], [8.552, 2.756, 22.391], [10.04, 4.991, 19.645], [6.799, 3.873, 22.104], [3.305, 1.345, 21.911], [5.054, 9.443, 23.921], [1.843, 3.177, 17.992], [6.798, 6.596, 21.912], [6.77, 2.482, 18.222], [6.801, 9.124, 22.101], [4.992, 5.51, 20.071], [10.303, 6.594, 21.907], [8.552, 8.008, 22.391], [6.802, 5.341, 23.495], [3.244, 6.622, 19.521], [7.143, 5.072, 18.78], [0.304, 6.392, 16.597], [6.723, 7.95, 18.085], [4.993, 9.085, 18.124], [1.556, 4.194, 23.917], [3.304, 6.595, 21.91], [5.057, 1.386, 23.87], [6.398, 1.226, 13.865], [8.555, 6.633, 23.861], [6.891, 1.201, 19.775], [6.676, 6.806, 19.773], [10.304, 3.87, 22.102], [5.053, 8.005, 22.392], [1.555, 2.756, 22.39], [10.304, 5.342, 23.49], [9.943, 5.768, 14.616], [3.568, 5.467, 16.262], [8.539, 0.08, 19.265], [5.052, 2.755, 22.394], [6.802, 1.347, 21.91], [5.238, 4.324, 16.958], [5.302, 10.328, 12.407], [5.054, 6.122, 15.051], [7.809, 3.002, 12.278], [2.358, 10.2, 9.186], [3.527, 3.797, 15.064], [9.487, 7.307, 17.882], [5.876, 7.5, 13.921], [1.846, 1.639, 16.583], [3.783, 8.137, 11.571], [1.4, 6.576, 18.265], [0.253, 3.475, 14.618], [4.561, 4.428, 13.113], [5.16, 1.958, 16.158], [10.356, 2.472, 18.254], [8.579, 9.29, 17.163], [7.142, 5.403, 16.136], [7.695, 7.27, 14.712], [3.109, 10.189, 17.946]]}, "structure_after_r2SCAN": {"cell_angstrom": [10.5, 10.5, 29.0], "elements": "O Si O Si O O O Si O O Si Si O O Si Si O Si O Si O O O O O O Si O O Si Si O Si O O O O O O O O O Si O Si Si Si Si O O O O O O O O Si Si O O O O Si Si O O Si O O O O Si O O Hf O Hf O O O O O O O Hf Hf O Hf O O O O O O O O O O O Hf O Hf O O O Hf Hf O Hf O Hf O O O O Hf O O O O O Hf Hf Hf O Hf O Hf O O O O O Hf Hf O Hf Hf Hf O Hf O Hf O O La O O Mg O O Mg O O O La La La O La La O O", "tags": "1001101011100111000101100011100111001000000110010111100010001011001111101211211111111112221221112222222121112221222121212221111122212112222111221111111111111111111", "positions_angstrom": [[4.384, 2.377, 11.883], [8.084, 5.656, 6.503], [2.458, 1.23, 7.699], [2.59, 7.192, 12.016], [4.48, 6.236, 9.777], [4.621, 7.228, 5.408], [2.714, 2.779, 9.71], [8.967, 0.831, 7.088], [5.926, 6.427, 12.082], [6.006, 8.418, 10.367], [3.112, 8.434, 14.518], [7.81, 8.662, 6.705], [7.625, 8.585, 8.338], [8.501, 7.117, 10.488], [5.129, 7.171, 10.934], [6.756, 9.374, 9.378], [8.011, 5.58, 8.132], [2.859, 3.557, 5.67], [8.404, 7.239, 6.176], [8.781, 8.312, 11.626], [5.014, 1.647, 7.146], [9.632, 9.562, 10.887], [9.054, 1.826, 14.287], [6.356, 9.006, 6.073], [0.539, 3.223, 7.868], [4.599, 8.04, 7.872], [4.05, 1.992, 10.379], [9.131, 4.504, 10.27], [9.812, 7.645, 12.688], [5.016, 5.669, 5.822], [3.93, 6.607, 8.298], [7.599, 0.118, 10.034], [1.205, 7.417, 9.174], [4.658, 8.793, 14.033], [9.648, 1.973, 6.139], [4.716, 5.544, 7.4], [9.599, 1.825, 10.529], [10.43, 6.488, 8.856], [6.643, 5.344, 5.738], [5.637, 10.237, 8.661], [2.336, 6.854, 8.056], [2.965, 3.714, 7.282], [6.07, 1.26, 8.293], [2.877, 7.052, 15.382], [9.698, 7.302, 14.256], [10.417, 3.417, 6.349], [4.815, 8.59, 6.342], [2.353, -0.045, 16.809], [9.85, 0.458, 8.382], [2.577, 9.702, 15.376], [7.449, 8.839, 12.405], [3.642, 0.418, 10.406], [1.617, 7.103, 10.722], [3.967, 4.629, 5.075], [7.546, 1.38, 7.646], [0.984, 8.976, 8.947], [7.703, 2.341, 13.632], [3.644, 0.997, 6.557], [3.87, 9.921, 6.127], [9.304, 4.615, 6.118], [2.144, 8.227, 13.203], [1.226, 3.705, 5.367], [9.009, 5.924, 9.462], [9.321, 3.26, 11.343], [8.76, 9.914, 6.3], [3.258, 1.998, 5.311], [9.252, 0.358, 9.972], [7.034, 3.528, 14.522], [5.488, 2.169, 9.531], [10.47, 3.487, 12.411], [3.086, 5.781, 12.54], [2.073, 2.758, 8.234], [4.298, 2.289, 18.054], [3.916, 8.982, 21.888], [9.369, 3.598, 18.427], [9.13, 7.485, 20.056], [2.163, 7.868, 22.174], [3.714, 4.71, 18.344], [5.548, 7.864, 19.918], [2.313, 2.425, 19.827], [5.715, 2.345, 20.153], [9.464, 4.037, 16.514], [6.683, 10.149, 16.774], [2.207, 7.507, 20.158], [3.887, 0.894, 19.61], [5.721, 3.824, 18.775], [4.618, 7.163, 17.566], [10.914, -0.045, 23.276], [9.163, 4.052, 23.702], [5.662, 4.052, 23.71], [10.603, 8.19, 15.269], [9.165, 1.246, 23.651], [2.166, 9.306, 23.7], [5.761, -0.096, 19.412], [1.86, 4.559, 16.336], [0.935, 10.13, 17.555], [10.913, 8.982, 21.887], [9.162, 9.304, 23.702], [5.663, 6.495, 23.653], [3.915, 5.202, 23.278], [10.911, 1.205, 21.692], [3.916, -0.049, 23.279], [2.161, 6.496, 23.645], [9.131, 2.334, 20.068], [2.16, 1.248, 23.649], [10.999, 0.803, 19.471], [10.96, 6.69, 19.438], [2.203, -0.094, 19.883], [7.414, -0.047, 23.279], [3.916, 3.732, 21.888], [9.162, 2.617, 22.176], [10.762, 4.777, 19.195], [7.41, 3.733, 21.889], [3.915, 1.205, 21.696], [5.664, 9.303, 23.706], [2.334, 3.144, 17.852], [7.408, 6.456, 21.697], [7.312, 2.375, 18.062], [7.411, 8.984, 21.886], [5.592, 5.413, 19.896], [10.913, 6.454, 21.692], [9.162, 7.868, 22.176], [7.412, 5.201, 23.28], [3.846, 6.545, 19.359], [7.776, 4.945, 18.653], [1.026, 6.484, 16.32], [7.288, 7.749, 17.86], [5.586, 8.978, 17.938], [2.166, 4.054, 23.702], [3.915, 6.456, 21.695], [5.667, 1.246, 23.655], [6.493, 1.226, 13.671], [9.165, 6.493, 23.646], [7.467, 1.056, 19.575], [7.29, 6.674, 19.583], [10.915, 3.73, 21.887], [5.664, 7.865, 22.178], [2.165, 2.616, 22.175], [10.915, 5.202, 23.276], [10.206, 5.79, 14.656], [4.154, 5.465, 16.169], [9.1, -0.071, 19.071], [5.663, 2.615, 22.179], [7.412, 1.207, 21.695], [5.813, 4.363, 16.859], [5.329, 10.292, 12.312], [5.551, 6.117, 14.888], [7.87, 2.971, 12.104], [2.348, 10.205, 9.205], [4.096, 3.747, 15.049], [10.008, 6.986, 17.558], [6.379, 7.552, 13.761], [2.403, 1.568, 16.488], [3.885, 8.09, 11.443], [2.023, 6.636, 17.998], [0.288, 3.322, 14.657], [4.943, 4.434, 13.024], [5.641, 1.993, 16.013], [10.922, 2.277, 18.064], [9.05, 9.176, 16.965], [7.727, 5.438, 16.058], [8.146, 7.449, 14.764], [3.73, 10.095, 17.697]]}, "run_times": ["melt and quench of 2 cells with the learned potential PET-MAD, 64 runs (163 atoms): 2,056 to 5,463 s each on 4 vCPUs (AMD EPYC, Intel Xeon).", "r²SCAN relaxation, 126 runs (163 atoms): 130 to 1,142 s each on 16 vCPUs (AMD EPYC, Intel Xeon).", "HSE06 single point, 4 runs (163 atoms): 418 to 1,018 s each on 16 vCPUs (AMD EPYC, Intel Xeon)."]}